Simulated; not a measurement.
{"compound": "LiMg(hmds)3", "formula": "C18H54LiMgN3Si6", "g_per_mol": 512.4, "ligands_with_charges_guessed_from_their_bond_lengths": {"hmds": "C[Si](C)(C)[N-][Si](C)(C)C, bound 1 by 1 N, 2 by 1 N to 2 metal atoms"}, "crystal": "The start is a measured structure (at 123 K, Alan R. Kennedy et al., 1998, doi:10.1021/ja980561e; COD 4116796). As it's used here, it's in P-1 and is made of molecules, with 2 C18H54LiMgN3Si6 in a primitive cell.", "method": "Plane-wave PAW DFT in VASP 6.6.1, at 520 eV, without spin–orbit coupling. rev-vdW-DF2 relaxed the crystal, with its cell and in its starting symmetry unless a mode at Γ proved clearly unstable, and the free molecule. r²SCAN-D4, r²SCAN+rVV10 and, in all but the dearest crystals, PBE0-D4 are single points on those structures. The compound is taken to stay this crystal and to evaporate whole: melting, other crystal forms, the loss of a ligand and decomposition weren't calculated, so a value doesn't show that it can be sublimed. Each molecule is in a cube that keeps it over 9 Å from its images, with a dipole correction. The crystal's k-mesh is 2×2×1 for its energies, in a primitive cell of 8.8×11.4×16.3 Å, and repeats over at least 10.5 Å for its relaxation. PBE0's exact exchange is cut off at 7 Å in both phases. No larger or smaller molecule was tried in the vapour. Its vibrations weren't calculated, so it has no vapour pressure, and the crystal's stability is untested.", "known_errors": ["In a check against measurements, rev-vdW-DF2 met our marks for enthalpies and temperatures, but missed our mark for changes between like compounds. They're mostly halides, carbonyls, cyclopentadienyls and β-diketonates, with no amide or alkoxide. Some vibrations, single points and gases' shapes were redone after its first scores.", "On 69 measured crystals the enthalpy's mean error was 13% in rev-vdW-DF2, 13% in r²SCAN-D4, 19% in r²SCAN+rVV10 and 11% in PBE0-D4, with biases of +8%, +3%, +17% and +3%. Part of that is the measurements', as two of one compound differ by 13% on average, in the 39 that have several. In rev-vdW-DF2 the change between 92 like pairs was off by 14 kJ/mol (81% of its mean size), with the right sign in 40 of the 53 changes of 10 kJ/mol or more.", "On 29, the kelvins at which a measured pressure is reached were off by 8%, 12%, 8% and 12%, in that order of methods, and the pressures by a mean 1.0, 1.6, 1.0 and 1.7 powers of ten. For the 16 metal-organics, hypothetical packings included, log10 of the calculated pressure over the measured one averaged +1.2, +1.9, +0.1 and +2.4, and 9 M(acac)3's entropies of sublimation were 12 to 20% too high, which r²SCAN+rVV10's high enthalpies offset.", "Hypothetical packings were off by 24% in 25 enthalpies and 15% in 6 temperatures, in rev-vdW-DF2. The worst temperature, ZrBr4's, was off by -44%.", "A second DFT program, our DFT code, repeated 44 early crystals' static energies on the same structures. It differed by a mean 1.5% in r²SCAN+rVV10, but was always lower in rev-vdW-DF2: by 4 to 7% for compounds with carbon, and by up to 18% for halides.", "In small crystals, 680 eV (six tested) or finer grids (five) moved the static energies by 0.6% at most. Another 3 Å on the least vacuum and the mesh's least repeat (eleven) moved them by up to 0.3%, or 2% in SbI3. A larger cell for the vibrations moved six crystals' entropies by up to 1.6%, and their lowest optical modes by up to 7%, but in 39 whose first cell had forces of over 0.04 eV/Å it moved the entropy by up to 6%, and in 17 of those a low mode by 10 to 58%. ", "For a random 30 early molecules of over 35 atoms, a longer search of the gas's shapes, from another seed, gained at most 0.6 kJ/mol (0.3% of the static energy). "], "spin": {"net_unpaired_electrons": "0", "about": "No other spin of the crystal's own molecule was calculated."}, "sublimation": [{"change": "LiMg(hmds)3, crystal → LiMg(hmds)3, gas", "static_energy_kJ_per_mol": {"rev-vdW-DF2": 149.1, "r²SCAN-D4": 128.4, "r²SCAN+rVV10": 146.3, "PBE0-D4": 124.4, "range": "24.7 kJ/mol, 18% of their mean size"}, "enthalpy_at_298_K_kJ_per_mol_guessed_as_2RT_less": {"rev-vdW-DF2": 144.1, "r²SCAN-D4": 123.4, "r²SCAN+rVV10": 141.4, "PBE0-D4": 119.4, "range": "24.7 kJ/mol, 19% of their mean size"}}], "parts_of_the_first_static_energy_kJ_per_mol": {"parting_the_rigid_molecules_in_rev-vdW-DF2": 164.3, "their_relaxing_in_the_gas_in_rev-vdW-DF2": -15.2, "the_D4_term_of_r²SCAN-D4": 98.9, "the_D4_term_of_PBE0-D4": 151.4}, "in_rev-vdW-DF2": {"mean_bonds_Å": {"measured": {"Mg–N": 2.075, "Li–N": 2.019, "Li to Mg (bridged, and perhaps no bond)": 2.666}, "relaxed_crystal": {"Mg–N": 2.078, "Li–N": 2.008, "Li to Mg (bridged, and perhaps no bond)": 2.645}, "gas": {"Mg–N": 2.065, "Li–N": 2.006, "Li to Mg (bridged, and perhaps no bond)": 2.647}}, "crystal": {"density_g_per_cm3": 1.089, "short_contacts_between_molecules_Å": {"H···H": 2.07, "C···H": 2.86, "C···C": 3.57}, "space_group": "P-1", "hall_symbol": "-P 1", "cell_Å_and_degrees": [8.814, 11.352, 16.305, 97.331, 93.632, 104.012], "fractional_sites": "Si 0.9212 0.6608 0.2462; Si 0.6344 0.6147 0.3360; Si 0.6454 0.3170 0.0583; Si 0.7897 0.2499 0.3952; Si 0.8935 0.1944 0.1063; Si 0.4612 0.1235 0.3117; Mg 0.7308 0.3755 0.2495; N 0.7695 0.5583 0.2812; N 0.7512 0.2697 0.1364; N 0.6433 0.2268 0.3134; C 0.8592 0.7187 0.1484; C 0.0883 0.5894 0.2218; C 0.0110 0.8048 0.3230; C 0.5578 0.7339 0.2859; C 0.7124 0.6868 0.4466; C 0.4567 0.4871 0.3439; C 0.4954 0.1863 0.9920; C 0.5226 0.4179 0.1058; C 0.7785 0.4060 0.9892; C 0.8498 0.1069 0.4175; C 0.9691 0.3590 0.3642; C 0.7423 0.3276 0.4961; C 0.8523 0.1059 0.9974; C 0.1011 0.2908 0.1145; C 0.4459 0.0270 0.3979; C 0.2814 0.1850 0.3101; C 0.8931 0.0704 0.1754; C 0.4291 0.0113 0.2098; Li 0.6697 0.1354 0.2037; H 0.8121 0.6441 0.0962; H 0.9595 0.7833 0.1279; H 0.7673 0.7680 0.1596; H 0.1387 0.5595 0.2768; H 0.1840 0.6565 0.1997; H 0.0513 0.5096 0.1724; H 0.1077 0.8631 0.2953; H 0.0610 0.7841 0.3816; H 0.9273 0.8603 0.3388; H 0.6503 0.8190 0.2855; H 0.4633 0.7588 0.3203; H 0.5080 0.6979 0.2211; H 0.7628 0.6229 0.4787; H 0.6167 0.7073 0.4819; H 0.8046 0.7728 0.4499; H 0.3943 0.4453 0.2824; H 0.3725 0.5228 0.3808; H 0.4878 0.4138 0.3745; H 0.3997 0.1495 0.0294; H 0.5432 0.1101 0.9661; H 0.4418 0.2207 0.9399; H 0.4453 0.3729 0.1498; H 0.4429 0.4326 0.0553; H 0.5907 0.5081 0.1381; H 0.7105 0.4374 0.9411; H 0.8507 0.3518 0.9568; H 0.8602 0.4875 0.0260; H 0.7758 0.0590 0.4612; H 0.9723 0.1321 0.4461; H 0.8434 0.0404 0.3611; H 0.9527 0.4523 0.3626; H 0.0083 0.3266 0.3042; H 0.0692 0.3694 0.4110; H 0.7004 0.4093 0.4865; H 0.8479 0.3581 0.5414; H 0.6510 0.2659 0.5249; H 0.7546 0.0233 0.9938; H 0.9580 0.0759 0.9812; H 0.8242 0.1594 0.9496; H 0.1139 0.3587 0.0711; H 0.1788 0.2304 0.0974; H 0.1440 0.3412 0.1772; H 0.5307 0.9700 0.3967; H 0.4639 0.0842 0.4593; H 0.3268 0.9651 0.3921; H 0.2777 0.2460 0.3677; H 0.1780 0.1056 0.3043; H 0.2695 0.2349 0.2575; H 0.9157 0.1046 0.2426; H 0.9891 0.0273 0.1597; H 0.7858 0.9932 0.1642; H 0.3117 0.9476 0.2067; H 0.5114 0.9513 0.2049; H 0.4273 0.0550 0.1529"}, "gas": {"LiMg(hmds)3": {"search": "The learned potential OrbMol-v2 relaxed 40 shaken starts, with any groups turned, and no other isomer tried. DFT relaxed the shape that it has in the crystal's start, and the potential's lowest. They ended within 0.3 kJ/mol.", "ligand_atoms_at_bonding_distance": "Mg has 3 N; Li has 2 N", "dipole_D": 5.65, "structure_Å": "Si -1.717 -1.241 2.699; Si 1.143 -2.076 2.480; Si -1.848 -1.116 -2.064; Si 2.102 2.042 0.630; Si -2.332 1.823 -1.715; Si 2.653 0.460 -1.897; Mg -0.042 -0.169 0.165; N -0.207 -1.193 1.865; N -1.362 0.418 -1.384; N 1.623 0.858 -0.556; C -2.733 -2.797 2.332; C -2.781 0.217 2.153; C -1.562 -1.118 4.580; C 0.708 -3.832 3.036; C 1.970 -1.226 3.956; C 2.469 -2.294 1.147; C -1.491 -1.257 -3.914; C -0.854 -2.502 -1.236; C -3.666 -1.513 -1.761; C 0.656 2.278 1.829; C 3.612 1.566 1.653; C 2.472 3.732 -0.141; C -1.170 3.346 -1.692; C -3.078 1.849 -3.451; C 2.041 1.477 -3.405; C 4.479 0.857 -1.673; C -3.724 2.234 -0.520; C 2.556 -1.329 -2.473; Li 0.252 1.529 -1.845; H -2.979 -2.879 1.260; H -3.686 -2.780 2.888; H -2.196 -3.715 2.618; H -2.318 1.183 2.414; H -3.774 0.184 2.632; H -2.944 0.203 1.064; H -2.567 -1.079 5.035; H -1.024 -0.202 4.877; H -1.033 -1.976 5.024; H -0.015 -3.850 3.867; H 1.616 -4.356 3.380; H 0.279 -4.417 2.205; H 2.192 -0.168 3.746; H 2.920 -1.723 4.219; H 1.323 -1.254 4.847; H 2.104 -2.940 0.331; H 3.358 -2.783 1.579; H 2.794 -1.337 0.708; H -0.434 -1.037 -4.139; H -2.110 -0.577 -4.518; H -1.692 -2.284 -4.261; H 0.242 -2.376 -1.283; H -1.064 -3.436 -1.785; H -1.124 -2.674 -0.183; H -4.344 -0.800 -2.257; H -3.897 -1.498 -0.683; H -3.913 -2.518 -2.141; H -0.285 2.571 1.329; H 0.895 3.086 2.541; H 0.455 1.369 2.421; H 4.546 1.662 1.079; H 3.549 0.531 2.022; H 3.695 2.227 2.532; H 2.766 4.449 0.644; H 1.602 4.163 -0.663; H 3.302 3.685 -0.865; H -0.624 3.487 -0.744; H -1.802 4.240 -1.816; H -0.444 3.409 -2.528; H -2.309 1.760 -4.235; H -3.597 2.810 -3.603; H -3.817 1.050 -3.616; H 1.033 1.195 -3.777; H 2.059 2.567 -3.225; H 2.706 1.290 -4.264; H 4.674 1.911 -1.426; H 5.016 0.628 -2.608; H 4.919 0.236 -0.877; H -4.442 1.404 -0.427; H -4.274 3.111 -0.902; H -3.363 2.473 0.491; H 2.873 -2.039 -1.695; H 3.232 -1.457 -3.336; H 1.548 -1.615 -2.811"}}}, "run_times": ["r²SCAN single point on a molecule, to choose its spin, in VASP (83 atoms): 100 s on 32 vCPUs (AMD EPYC).", "rev-vdW-DF2 relaxation of a crystal and its cell in VASP (166 atoms): 2,252 s on 16 vCPUs (AMD EPYC).", "single points on a crystal, up to r²SCAN+rVV10, in VASP (166 atoms): 970 s on 16 vCPUs (AMD EPYC).", "single points on a crystal, up to PBE0, in VASP (166 atoms): 3,592 s on 16 vCPUs (AMD EPYC).", "rev-vdW-DF2 single point on a molecule in its crystal's shape, in VASP (83 atoms): 180 s on 32 vCPUs (AMD EPYC).", "a search of a molecule's shapes, with the learned potential OrbMol-v2 (83 atoms): 371 s on 8 vCPUs (AMD EPYC).", "rev-vdW-DF2 relaxation of a molecule in VASP, 2 runs (83 atoms): 524 to 2,109 s each on 32 vCPUs (AMD EPYC, Intel Xeon).", "single points on a molecule, up to r²SCAN+rVV10, in VASP (83 atoms): 692 s on 32 vCPUs (AMD EPYC).", "single points on a molecule, up to PBE0, in VASP (83 atoms): 299 s on 32 vCPUs (AMD EPYC)."]}